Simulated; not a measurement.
{"formula": "YIrGa", "space_group": "Pnma", "property": "surface energy and work function", "of": {"face": "(0 0 1)", "termination": "Y, with Ir at 0.62 Å beneath it as cut"}, "method": {"name": "r²SCAN on a slab", "program": "dft", "known_error": "In our r²SCAN tests, work functions were 0.2 eV too low on average and up to 0.7 (37 faces of 16 crystals), and five elements' mean surface energies within 21% of measurement; compounds' are untested."}, "notes": ["The surface stress is rough: in our test on one face of a metal, it went from 0.8 to 1.9 N/m with the mesh and the thickness.", "The cut breaks 20.3 Y–Ga (3.08 to 3.10 Å), 13.6 Y–Ir (3.01 Å), 6.8 Ir–Ga (2.60 Å) and 6.8 Y–Y (3.54 Å) bonds per nm², for the two new faces together.", "The slab is bare and stoichiometric. A learned potential (PET-OMat) chose its cut and starting positions, from which r²SCAN relaxed it. A reconstruction may have been missed, and no other thickness was tried.", "The values leave out spin–orbit coupling."], "structure": {"cell": {"a": 6.834, "b": 4.318, "c": 7.702}, "sites": [["Y", "4c", 0.0217, 0.25, 0.1893], ["Ir", "4c", 0.2734, 0.25, 0.8913], ["Ga", "4c", 0.1582, 0.25, 0.5701]], "relaxed_in": "r²SCAN", "starting_structure": "a calculated one from the Materials Project", "slab": {"atoms": 24, "thickness_A": 15.4, "surface_cell": {"a": 4.32, "b": 6.83, "gamma": 90.0}}}, "values": {"surface_energy_J_per_m2": 1.59, "work_function_eV": 2.93, "tensile_surface_stress_averaged_over_directions_N_per_m": 1.2, "outer_atoms_move_out_from_slab_middle_A": {"Y": -0.11}}, "ground_state": {"method": "r²SCAN", "program": "dft", "energy_above_hull_meV_per_atom": 0, "magnetic_order": "none"}, "run_times": {"this_property": ["The learned potential PET-OMat, first guess at the structure, which DFT may not use (12 atoms): 8 s on 4 vCPUs (Intel Xeon).", "The learned potential PET-OMat, screening and relaxations of candidate slabs, 4 runs (at most 112 atoms): from 33 s (1 face) to 3.1 min (13 faces) on 16 vCPUs, summing to 5.3 min.", "r²SCAN relaxation in a fixed cell, 2 runs (cell with vacuum): 68 s (24 atoms, 45 k-points, 5 steps) and 1.8 min (36 atoms, 36 k-points, 8 steps) on 16 vCPUs (Intel Xeon).", "r²SCAN relaxation in a fixed cell (24 atoms, 54 k-points, cell with vacuum, 5 steps): 3.6 min on 4 vCPUs (Intel Xeon Platinum 8259CL).", "r²SCAN single point, 2 runs (cell with vacuum): 55 s (24 atoms, 104 k-points) and 75 s (36 atoms, 78 k-points) on 16 vCPUs (Intel Xeon).", "r²SCAN single point, 4 runs: from 82 s (12 atoms, 1,040 k-points) to 2.7 min (12 atoms, 1,014 k-points) on 4 vCPUs (Intel Xeon), summing to 6.9 min.", "Together these used 3.5 vCPU-hours.", "These runs were for 3 cuts of its faces together."]}}